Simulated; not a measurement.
{"material": "amorphous Si₅₅B₄₅ oxynitride with 37% N", "family": "silicate glasses and oxynitrides", "design": {"base": "Si", "second": "B", "second_percent": 45, "third": null, "third_percent": 0, "fourth": null, "fourth_percent": 0, "nitrogen": 37}, "nominal_atomic_percent": {"B": 18.02, "N": 22.19, "O": 37.78, "Si": 22.02}, "method": "The learned potential PET-MAD-S 1.6 cooled 6 melts of about 100 atoms (starting temperature 4000 to 4400 K) at 110 to 120 K/ps, with its pressure corrected to DFT's, to 45% of their starting temperature, and then to 300 K in a few ps. r²SCAN+rVV10 then relaxed each glass's atoms and volume at 0 K. Springs kept the hot anions from pairing. So fast a quench leaves more disorder than a real glass has, and the composition may really crystallise or unmix. VASP then calculated the cells in r²SCAN+rVV10 at one k-point, without spin. A learned potential proposes how the ions follow a strain or a field, and directions in which it slides are pinned. That can leave one cell's modulus a fifth too high. The moduli are Voigt's averages, an upper bound. Neighbours are counted within 1.32 times the cation's usual distance to its three nearest anions, and their means are over the cations. The mean bond length averages each kind of bond's median. The formation energy is from the elements' crystals and molecules, with no correction. The electrons' responses are plain r²SCAN's. The spectrum is of independent electrons on a finer mesh, with the empty bands raised by HSE06's shift. Tauc's line is fitted where α is 30,000 to 200,000 per cm, and no gap is given where it ends well below the cells' lowest transitions. The index is at 633 nm, from ε∞ in a finite field, with that spectrum's dispersion.", "check_against_measurements": {"summary": "Against measurements on dense films and bulk glasses of oxides and oxynitrides, this method's mean error, and its root-mean-square error in a change, were: density 1% low and 5% (45 cases); Young's modulus 18% low and 21% (29 cases); index 1% high and 3% (34 cases); dielectric constant κ 3% low and 37% (76 cases); Tauc gap 13% low and 23% (31 cases, and 1 with no value). Over amorphous materials of all sorts, they were 1% high and 2% for 50 bond lengths, and 1% high and 13% for 53 coordination numbers. No formation energy or thermal conductivity was compared.", "properties": {"density": {"bar": "met", "least_change_taken_as_resolved": "12%"}, "Young's modulus": {"bar": "missed, with an error in a change of 21% (23% among films), against a bar of 11% and 64% for predicting no change", "least_change_taken_as_resolved": "26%"}, "refractive index": {"bar": "missed, with an error in a change of 4.1% among films, against a bar of 3.5% and 19% for predicting no change", "least_change_taken_as_resolved": "7%"}, "dielectric constant κ": {"bar": "missed, with an error in a change of 37% (45% among films), against a bar of 15% and 90% for predicting no change", "least_change_taken_as_resolved": "57%"}, "Tauc gap": {"bar": "missed, with an error in a change of 23%, against a bar of 9% and 39% for predicting no change", "least_change_taken_as_resolved": "26%"}, "mean bond length": {"bar": "missed, with an error in a change of 2.7% among films, against a bar of 2% and 22% for predicting no change", "least_change_taken_as_resolved": "4%"}, "mean coordination number": {"bar": "missed, with an error in a change of 13% (15% among films), against a bar of 10% and 69% for predicting no change", "least_change_taken_as_resolved": "17%"}}}, "caution": "Some of these results are doubtful; see the notes after them.", "density_g_per_cm3": {"mean": 2.323, "standard_error": 0.048, "cells": 6}, "youngs_modulus_gpa": {"mean": 93.579, "standard_error": 5.684, "cells": 6}, "refractive_index": {"mean": 1.667, "standard_error": 0.005, "cells": 4}, "static_dielectric_constant": {"mean": 4.983, "standard_error": 0.094, "cells": 4}, "tauc_gap_ev": {"mean": 5.121, "standard_error": 0.144, "cells": 4}, "mean_coordination": {"mean": 3.531, "standard_error": 0.021, "cells": 6}, "mean_bond_length_angstrom": {"mean": 1.573, "standard_error": 0.001, "cells": 6}, "formation_energy_ev_per_atom": {"mean": -2.033, "standard_error": 0.008, "cells": 6}, "neighbours": {"B": {"N": {"number": 1.583, "median_distance_angstrom": 1.452}, "O": {"number": 1.361, "median_distance_angstrom": 1.37}}, "N": {"B": {"number": 1.295, "median_distance_angstrom": 1.452}, "Si": {"number": 1.621, "median_distance_angstrom": 1.73}}, "O": {"B": {"number": 0.65, "median_distance_angstrom": 1.37}, "Si": {"number": 1.381, "median_distance_angstrom": 1.627}}, "Si": {"N": {"number": 1.634, "median_distance_angstrom": 1.73}, "O": {"number": 2.382, "median_distance_angstrom": 1.627}}}, "spectrum": {"note": "Near and below the gap it includes the defect states that so fast a quench leaves.", "photon_energy_ev": [4.1, 4.6, 5.1, 5.6, 6.1, 6.6, 7.1, 7.6, 8.1], "epsilon_2": [0.0, 0.002, 0.052, 0.07, 0.208, 0.5, 0.798, 0.999, 1.174]}, "notes_on_the_results": {"known_limit": "Over the 6 cells of amorphous Si₅₅B₄₅ oxynitride with 37% N, 9 of the 108 B atoms have only two neighbours. The learned potential's fast quench often leaves such atoms, so boron's coordination here, and the properties that depend on it, needn't be a real glass's.", "remarks": ["HSE06's highest filled and lowest empty levels at Γ, which may be a defect's, lie 4.72, 4.74, 4.79, 5.22 eV apart in the cells. It puts the six levels on each side of the gap 0.95 eV further apart, on average, than r²SCAN does.", "Tauc's line is fitted to the cells' mean r²SCAN spectrum of independent electrons, raised by that much, where α is 30,000 to 200,000 cm⁻¹. α first reaches 10,000 cm⁻¹ at 4.95 eV and 100,000 cm⁻¹ at 6.80 eV.", "The cells' own indices are 1.679, 1.671, 1.663, 1.654, and those cells' mean density is 2.392 g/cm³."]}, "run_times": ["melt and quench on the learned potential PET-MAD-S 1.6, 6 runs (97 to 100 atoms): 3,770 to 8,884 s each on 4 vCPUs (AMD EPYC, Intel Xeon).", "r²SCAN+rVV10 relaxation in VASP, 6 runs (97 to 100 atoms): 177 to 1,205 s each on 16 vCPUs (AMD EPYC, Intel Xeon).", "r²SCAN response to a field in VASP, 4 runs (97 to 100 atoms): 568 to 1,666 s each on 16 vCPUs (AMD EPYC, Intel Xeon).", "r²SCAN+rVV10 force constants in VASP, 4 runs (97 to 100 atoms): 301 to 498 s each on 16 vCPUs (AMD EPYC, Intel Xeon).", "r²SCAN+rVV10 elastic constants in VASP, 6 runs (97 to 100 atoms): 491 to 2,073 s each on 16 vCPUs (AMD EPYC, Intel Xeon).", "HSE06 levels in VASP, 4 runs (97 to 100 atoms): 86 to 134 s each on 16 vCPUs (AMD EPYC, Intel Xeon).", "r²SCAN optical spectrum in VASP, 4 runs (97 to 100 atoms): 295 to 514 s each on 16 vCPUs (AMD EPYC, Intel Xeon)."]}